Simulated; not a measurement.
{"formula": "CuMg2AlSe4", "space_group": "I-42m", "property": "large polarons", "method": {"name": "r²SCAN, by Fröhlich's model and Feynman's solution of it, from the band masses, the Born charges and the vibrations at Γ", "program": "dft", "known_error": "In our tests on six simple semiconductors and halides, the electrons' coupling lay within 20% of the value that follows from measurements in five (listed by Devreese, arXiv:cond-mat/0004497) and was half of it in CuCl (whose measured phonon we took from memory), and holes, edges of d or f bands and compounds of Pb, Bi or Po weren't tested."}, "notes": ["Spin–orbit coupling is left out. Where an edge is made of the levels of Se, other than s levels, it can change that carrier's mass severalfold, and the other values change with the mass.", "Masses are in electron masses, at the polar phonons' energy from each band edge, and α is the Fröhlich coupling. The model leaves out short-range forces, which can trap a carrier whatever its α.", "Here k is in the reciprocal vectors of the cell that is given.", "The remaining notes are on the crystal's structure and ground state.", "r²SCAN puts Cu's and Ag's filled d levels too high, so such a compound's gap is typically 0.6 to 1.1 eV too narrow, and can close."], "structure": {"cell": {"a": 5.767, "c": 11.493}, "sites": [["Cu", "2a", 0, 0, 0], ["Mg", "4d", 0, 0.5, 0.25], ["Al", "2b", 0, 0, 0.5], ["Se", "8i", 0.2457, 0.2457, 0.3844]], "relaxed_in": "r²SCAN", "starting_structure": "a calculated one from the Alexandria database"}, "values": {"electron_frohlich_coupling": 0.435, "electron_polaron_binding_meV": 18, "electron_polaron_mass_m_e": 0.21, "hole_frohlich_coupling": 1.39, "hole_polaron_binding_meV": 57, "hole_polaron_mass_m_e": 2.9, "mean_longitudinal_polar_phonon_meV": 41}, "ground_state": {"method": "r²SCAN", "program": "dft", "energy_above_hull_meV_per_atom": 18, "magnetic_order": "none"}, "notes_on_the_results": {"notes": ["ε∞ is 5.40 and ε₀ is 7.64, and 1/ε∞ − 1/ε₀, as a mean over directions, is 0.0545. The longitudinal polar modes that screen most lie between 35 and 47 meV.", "Electrons, at Γ: the conductivity mass is 0.19, and α uses ⟨√m⟩² = 0.19. Summed over the polar modes, α is 0.44, and with a mean phonon of 41 meV the length √(ħ/2mω) is 22.4 Å. The polaron is bound by 17.7 meV, and its mass is 0.21.", "Holes, at Γ: the conductivity mass is 2.2, and α uses ⟨√m⟩² = 1.9. Summed over the polar modes, α is 1.39, and with a mean phonon of 40 meV the length √(ħ/2mω) is 7.0 Å. The polaron is bound by 57.2 meV, and its mass is 2.9. With the band's anisotropy, the coupling adds to the polaron's mass, to first order, as α = 1.55 would in a round band. By direction and band, the masses run from about 0.45 to 3.7 or more, so one mass stands for them only roughly. Another valley at a point near k = (0.53, 0, 0), 0.09 eV further from the gap, is left out.", "Each band within 0.12 eV of an edge is calculated out to 0.4 Å⁻¹ from it, and interpolated smoothly between the calculated directions. The conductivity mass is from the carriers' mean squared speed in those bands, by Boltzmann's weights. Their kT is set to two fifths of the phonons' energy, so that a parabolic band's current would be carried at that energy.", "For the coupling and the range of masses, a band is taken as a parabola in each direction, which understates α and the polaron's mass where it flattens further out. Where it doesn't reach the phonons' energy, the parabola is fitted where it comes nearest to that, and is rough. In the coupling, a split-off band counts by its Boltzmann factor at 300 K, or is left out if it's over 0.04 eV away and flat in some direction. A polaron's mass is the conductivity mass times the factor that Feynman's whole solution gives for the ellipsoid that best fits its band."]}, "run_times": {"this_property": ["r²SCAN DFPT Γ-point phonons, permittivity and Born charges with their ground state (8 atoms, 75 k-points, 75-point k-mesh for the density and further k-points of its own for the field's response): 34 s on 16 vCPUs (AMD EPYC).", "r²SCAN single point with band energies, 5 runs (8 atoms, 75 k-points): from 7 s (bands at 11 k-points) to 40 s (bands at 169 k-points) on 4 vCPUs, summing to 82 s.", "Together these used 15 vCPU-minutes."]}}